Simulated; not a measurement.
{"formula": "Hf2PtAg3", "space_group": "P4mm", "property": "a calculation that gave no result", "of": {"calculation": "magnetocrystalline anisotropy", "settings": {"functional": "r2SCAN", "self-consistent": false}}, "method": {"name": "magnetocrystalline anisotropy, for the crystal as relaxed in r²SCAN", "program": "dft"}, "notes": ["The remaining notes are on the crystal's structure and ground state.", "r²SCAN can give a metal moments that are too large, or that the real one lacks, and can choose the wrong order."], "caution": "The crystal's structure or ground state is in some doubt; see the notes after the results.", "structure": {"cell": {"a": 3.51, "c": 8.793}, "sites": [["Hf", "1a", 0, 0, 0], ["Hf", "1b", 0.5, 0.5, 0.4799], ["Pt", "1a", 0, 0, 0.3359], ["Ag", "1a", 0, 0, 0.6656], ["Ag", "1b", 0.5, 0.5, 0.1617], ["Ag", "1b", 0.5, 0.5, 0.8232]], "relaxed_in": "r²SCAN", "starting_structure": "a calculated one from the Open Quantum Materials Database"}, "ground_state": {"method": "r²SCAN", "program": "dft", "energy_above_hull_meV_per_atom": 83, "magnetic_order": "antiferromagnetic", "kind_of_order_is_decided_in_this_method": false}, "notes_on_the_results": {"notes": ["The anisotropy is not settled, since the spins' response to spin–orbit coupling could not be solved.", "The remaining notes are on the crystal's structure and ground state.", "The magnetic order is undecided, since the lowest states are too close to rank with confidence."]}, "run_times": {"this_calculation": ["r²SCAN single point with force-theorem magnetic anisotropy, stopped by an error (12 atoms, 363 k-points, spin-polarised): 93 s on 16 vCPUs (AMD EPYC)."]}}